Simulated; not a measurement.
{"formula": "SrSnSiO5", "space_group": "C2/c", "property": "Seebeck coefficient against doping and temperature", "of": {"carriers": "electrons"}, "method": {"name": "Boltzmann equation at a constant relaxation time, on HSE06's bands with spin–orbit coupling, as our own script fitted them to its levels and r²SCAN's", "program": "The DFT code and BoltzTraP2 26.3.1", "known_error": "In our only tests with gaps over 1 eV in r²SCAN, on three oxides and TiCoSb, whose gaps reach 2.2 eV, it fell short of all 14 measured coefficients, typically by a third."}, "notes": ["BoltzTraP2 interpolated the bands from 259 k-points that symmetry leaves distinct, and misses further points near the edges by about 1 meV.", "Each mass is that of one parabolic band with as many electrons and the same conductivity or Seebeck coefficient.", "The values without an axis are for grains of all orientations side by side. In so low a symmetry the axes are the conductivity's principal ones, which are found anew at each doping and temperature.", "While one sign of carrier conducts, the coefficient depends on how the relaxation time changes with energy, and not on its length. The second set of values has scattering in proportion to the density of states, which in doped crystals missed measurements by more, nearly always falling short, and sometimes had the wrong sign.", "The highest power factor is sought among the dopings of 10¹⁷ to 10²¹ per cm³ that give the coefficient the carriers' own sign, and leave the Fermi level within 0.5 eV of the gap.", "Doping only moves the Fermi level in the static crystal's bands, which is crude at 10²¹ per cm³. Phonon drag and polarons are left out, and whether the crystal can be so doped or so heated isn't calculated.", "The remaining notes are on the crystal's structure and ground state.", "The gap in r²SCAN is typically 20 to 30% too narrow, by our tests."], "caution": "Some of these results are doubtful; see the notes after them.", "structure": {"cell": {"a": 6.823, "b": 9.149, "c": 7.228, "beta": 113.55}, "sites": [["Sr", "4e", 0, 0.3383, 0.25], ["Sn", "4a", 0, 0, 0], ["Si", "4e", 0, 0.686, 0.25], ["O", "4e", 0, 0.079, 0.25], ["O", "8f", 0.1, 0.2109, 0.6223], ["O", "8f", 0.1796, 0.4239, 0.9085]], "relaxed_in": "r²SCAN", "starting_structure": "a calculated one from the Alexandria database"}, "values": {"net_doping_per_cm3": [1e+18, 1e+19, 1e+20, 1e+21], "seebeck_coefficient_microvolt_per_K": {"300 K": [-384, -195, -59, null], "600 K": [-474, -279, -110, null], "900 K": [-528, -331, -151, null]}, "seebeck_coefficient_with_scattering_by_density_of_states_microvolt_per_K": {"300 K": [-334, -153, -36, null], "600 K": [-424, -232, -74, null], "900 K": [-476, -281, -106, null]}, "seebeck_coefficient_by_axis_microvolt_per_K": {"best conducting": {"300 K": [-384, -195, -60, null], "600 K": [-475, -280, -112, null], "900 K": [-529, -333, -153, null]}, "second": {"300 K": [-383, -195, -59, null], "600 K": [-474, -279, -110, null], "900 K": [-527, -330, -150, null]}, "third": {"300 K": [-383, -194, -59, null], "600 K": [-473, -278, -110, null], "900 K": [-526, -330, -149, null]}}, "conductivity_over_relaxation_time_1e18_per_ohm_m_s": {"300 K": [0.065, 0.65, 6.1, null], "600 K": [0.063, 0.63, 6.0, null], "900 K": [0.061, 0.61, 5.8, null]}, "conductivity_over_relaxation_time_by_axis_1e18_per_ohm_m_s": {"best conducting": {"300 K": [0.07, 0.7, 6.7, null], "600 K": [0.068, 0.68, 6.6, null], "900 K": [0.067, 0.66, 6.4, null]}, "second": {"300 K": [0.065, 0.64, 6.1, null], "600 K": [0.063, 0.62, 5.9, null], "900 K": [0.061, 0.6, 5.8, null]}, "third": {"300 K": [0.06, 0.59, 5.6, null], "600 K": [0.058, 0.57, 5.4, null], "900 K": [0.056, 0.55, 5.3, null]}}, "fermi_level_above_the_conduction_band_bottom_eV": {"300 K": [-0.05, 0.02, 0.17, null], "600 K": [-0.15, -0.03, 0.16, null], "900 K": [-0.28, -0.1, 0.14, null]}, "conductivity_mass_in_electron_masses": {"300 K": [0.43, 0.44, 0.46, null], "600 K": [0.45, 0.45, 0.47, null], "900 K": [0.46, 0.46, 0.48, null]}, "seebeck_mass_in_electron_masses": {"300 K": [0.42, 0.43, 0.43, null], "600 K": [0.43, 0.43, 0.44, null], "900 K": [0.43, 0.43, 0.44, null]}, "highest_power_factor_over_relaxation_time_1e10_W_per_m_K2_s": {"300 K": 2.7, "600 K": 7.4, "900 K": 13}, "doping_at_that_power_factor_per_cm3": {"300 K": 3e+19, "600 K": 7e+19, "900 K": 1e+20}, "seebeck_coefficient_at_that_power_factor_microvolt_per_K": {"300 K": -130, "600 K": -134, "900 K": -135}, "gap_of_these_bands_eV": 5.07}, "ground_state": {"method": "r²SCAN", "program": "dft", "energy_above_hull_meV_per_atom": 7, "magnetic_order": "none"}, "notes_on_the_results": {"notes": ["The bands are r²SCAN's, corrected by a fit to HSE06's own levels at 40 k-points. Near the edges the fit misses a point that is left out of it by about 3 meV, on average.", "The bands have a gap of 5.07 eV, against a gap of 4.00 eV in r²SCAN with spin–orbit coupling.", "Within 0.3 eV of their bottom, the conduction bands have minima at Γ (one valley).", "A null Seebeck coefficient at one doping is where the Fermi level would lie over 0.5 eV beyond the gap, which wasn't calculated."]}, "run_times": {"this_property": ["r²SCAN+SOC single point with band energies, 5 runs (16 atoms, 48 k-points): from 14 s (bands at 60 k-points) to 54 s (bands at 100 k-points) on 16 vCPUs, summing to 2.5 min.", "Gaussian-process model of a hybrid's correction to the bands, 3 runs: 2 s each on 4 vCPUs (AMD EPYC), summing to 6 s.", "HSE06+SOC single point with band energies, 2 runs (16 atoms, 3×3×3 k-mesh, light settings): 54 s (bands at 18 k-points) and 1.8 min (bands at 12 k-points) on 16 vCPUs.", "BoltzTraP2, band interpolation and Boltzmann transport (16 atoms, 12 bands, 259 irreducible k-points): 6 s on 4 vCPUs (AMD EPYC).", "BoltzTraP2, band interpolation and search for valleys (16 atoms, 12 bands, 259 irreducible k-points): 3 s on 4 vCPUs (AMD EPYC).", "Together these used 85 vCPU-minutes."]}}